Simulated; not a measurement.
{"series": "Er on In's site in different crystals", "what_changes": "the host, in order of its band gap", "about": "These values are gathered from the members' own records, and the series may have further members that aren't given here. A pair of members is compared in the methods that have both. The methods disagree on it if two put it in opposite orders, each by more than any stated margin, and it's otherwise too close to tell if one is within that margin. Signs are counted likewise. A percentage is null where the mean size is within the margin. Agreement between methods doesn't show that they're right.", "quantities": [{"quantity": "the donor level, at which it stops being positive, in eV below the conduction-band bottom", "methods_and_checks": ["Each member is one guest atom in a supercell at one k-point, corrected for the cell's size, and usually by a larger cell in r²SCAN, which in narrow gaps has four. With VASP its structures were searched for in PBEsol and relaxed in r²SCAN, with rVV10 where that is named. The hybrids HSE06 and DD-RSH-CAM, in our DFT code, start mainly from those and from each other's, and r²SCAN's levels are set against HSE06's band edges, so the three aren't independent. Spin–orbit coupling is left out. Where an element has several sites, members may be on different ones. A value that isn't settled is left out, and the members' own records have further doubts. On 104 measured levels r²SCAN was 14% of the gap off on average, which passed our mark. It missed on 3d metals on a site and in Ge. On 105 measured levels HSE06 was 13% of the gap off on average, which passed our mark. It missed on 3d metals on a site, on interstitials and in Ge. On 98 measured levels DD-RSH-CAM was 16% of the gap off on average, which passed our mark. It missed on 3d metals on a site, on interstitials, in Ge, on single acceptors, on interstitial hydrogen and on 3d metals. The tests of the method as it's run here weren't blind: the calculation, and our rules for which values count, were refined after results on those cases had been seen, though nothing was fitted to them. In earlier blind tests against measurement, all three passed our mark on hydrogen and missed it on single donors, and r²SCAN passed it on 3d metals and missed it on single acceptors. A level in the gap is never negative, so the tally of signs says nothing here."], "members": [{"member": "InN (P6_3mc)", "note": "None was found in each method. Its 4f electrons are held in the core. It has no larger supercell."}, {"member": "InSb (F-43m)", "note": "None was found in each method. Its 4f electrons are held in the core."}, {"member": "InAs (F-43m)", "note": "None was found in each method. Its 4f electrons are held in the core."}, {"member": "In3AlAs4 (P-43m)", "note": "None was found in each method. Its 4f electrons are held in the core."}, {"member": "InP (F-43m)", "note": "None was found in each method. Its 4f electrons are held in the core."}, {"member": "In2O3 (Ia-3)", "note": "None is counted, though there may be one, in each method. Its 4f electrons are held in the core."}, {"member": "ZnInGaO4 (R3m)", "note": "None is counted, though there may be one, in r²SCAN. It isn't settled in HSE06. Its 4f electrons are held in the core. It has no larger supercell.", "DD-RSH-CAM": 3.36}, {"member": "InAl3As4 (P-43m)", "note": "None was found in each method. Its 4f electrons are held in the core."}, {"member": "InAlP2 (P-4m2)", "note": "None was found in each method. Its 4f electrons are held in the core."}, {"member": "InAl3P4 (P-43m)", "note": "None was found in each method. Its 4f electrons are held in the core."}, {"member": "InAl7N8 (Cm)", "note": "It rests on a trapped carrier's orbital in r²SCAN. Its 4f electrons are held in the core.", "r²SCAN": 4.0, "HSE06": 4.3, "DD-RSH-CAM": 4.41}]}, {"quantity": "formation energy from the elements at 0 K, with the Fermi level in mid-gap, in eV", "methods_and_checks": ["The guest comes from its element at 0 K, and any atom that it replaces returns to its own, so no compound limits their chemical potentials. The Fermi level is in the middle of HSE06's gap, and each method has its own lowest charge there. The elements have r²SCAN's structures and magnetic orders in each method, but for weak moments and moves worth under 0.05 eV, and any change that r²SCAN found in a larger supercell is added in each. Unless it's noted otherwise, the r²SCAN and rev-vdW-DF2 values are VASP's, shifted by our DFT code's difference from it on single points in r²SCAN. The HSE06 value comes from the same code and supercells as its levels, with no dispersion forces. The rev-vdW-DF2 value comes from single points in VASP on r²SCAN's structures and spins, at each charge within 0.5 eV of the lowest in r²SCAN. HSE06's and rev-vdW-DF2's formation energies haven't been checked against measurements."], "members": [{"member": "InN (P6_3mc)", "note": "The shift of VASP's values is 0.24 eV upwards. The 4f electrons of Er are held in the core, in the metal too, which may move all these values alike by some tenths of an eV. Its 4f electrons are held in the core. It has no larger supercell.", "r²SCAN": -3.17, "HSE06": -3.23, "rev-vdW-DF2": -3.05}, {"member": "InSb (F-43m)", "note": "The 4f electrons of Er are held in the core, in the metal too, which may move all these values alike by some tenths of an eV. Its 4f electrons are held in the core.", "r²SCAN+rVV10": -0.59, "HSE06": -0.58, "rev-vdW-DF2": -0.4}, {"member": "InAs (F-43m)", "note": "The 4f electrons of Er are held in the core, in the metal too, which may move all these values alike by some tenths of an eV. Its 4f electrons are held in the core.", "r²SCAN+rVV10": -1.22, "HSE06": -1.18, "rev-vdW-DF2": -0.98}, {"member": "In3AlAs4 (P-43m)", "note": "The 4f electrons of Er are held in the core, in the metal too, which may move all these values alike by some tenths of an eV. Its 4f electrons are held in the core.", "r²SCAN+rVV10": -1.16, "HSE06": -1.14, "rev-vdW-DF2": -0.94}, {"member": "InP (F-43m)", "note": "The 4f electrons of Er are held in the core, in the metal too, which may move all these values alike by some tenths of an eV. Its 4f electrons are held in the core.", "r²SCAN+rVV10": -1.33, "HSE06": -1.33, "rev-vdW-DF2": -1.17}, {"member": "In2O3 (Ia-3)", "note": "The shift of VASP's values is 0.38 eV upwards. The 4f electrons of Er are held in the core, in the metal too, which may move all these values alike by some tenths of an eV. Its 4f electrons are held in the core.", "r²SCAN": -4.66, "HSE06": -4.82, "rev-vdW-DF2": -4.58}, {"member": "ZnInGaO4 (R3m)", "note": "The shift of VASP's values is 0.37 eV upwards. The 4f electrons of Er are held in the core, in the metal too, which may move all these values alike by some tenths of an eV. Its 4f electrons are held in the core. It has no larger supercell.", "r²SCAN": -4.59, "rev-vdW-DF2": -4.53}, {"member": "InAl3As4 (P-43m)", "note": "The 4f electrons of Er are held in the core, in the metal too, which may move all these values alike by some tenths of an eV. Its 4f electrons are held in the core.", "r²SCAN": -0.84, "HSE06": -0.83, "rev-vdW-DF2": -0.65}, {"member": "InAlP2 (P-4m2)", "note": "The 4f electrons of Er are held in the core, in the metal too, which may move all these values alike by some tenths of an eV. Its 4f electrons are held in the core.", "r²SCAN": -1.12, "HSE06": -1.15, "rev-vdW-DF2": -1.0}, {"member": "InAl3P4 (P-43m)", "note": "The 4f electrons of Er are held in the core, in the metal too, which may move all these values alike by some tenths of an eV. Its 4f electrons are held in the core.", "r²SCAN": -0.9, "HSE06": -0.93, "rev-vdW-DF2": -0.78}, {"member": "InAl7N8 (Cm)", "note": "The shift of VASP's values is 0.30 eV upwards. The 4f electrons of Er are held in the core, in the metal too, which may move all these values alike by some tenths of an eV. Its 4f electrons are held in the core.", "r²SCAN": -2.23, "HSE06": -2.2, "rev-vdW-DF2": -2.17}], "agreement": {"margin": 0.1, "all methods": {"on_each_member's_sign": {"agree": 11, "disagree": 0}, "on_each_pair's_order": {"agree": 46, "disagree": 0, "too_close_to_tell": 5}}, "HSE06 against rev-vdW-DF2": {"on_each_member's_sign": {"agree": 10, "disagree": 0}, "on_each_pair's_order": {"agree": 41, "disagree": 0, "too_close_to_tell": 4}, "mean_difference": -0.167, "mean_absolute_difference_as_percent_of_the_mean_size": 10.6, "mean_absolute_difference_in_changes_between_members_as_percent_of_their_mean_size": 4.1}, "r²SCAN against rev-vdW-DF2": {"on_each_member's_sign": {"agree": 7, "disagree": 0}, "on_each_pair's_order": {"agree": 19, "disagree": 0, "too_close_to_tell": 2}, "mean_difference": -0.107, "mean_absolute_difference_as_percent_of_the_mean_size": 4.5, "mean_absolute_difference_in_changes_between_members_as_percent_of_their_mean_size": 2.6}, "r²SCAN+rVV10 against rev-vdW-DF2": {"on_each_member's_sign": {"agree": 4, "disagree": 0}, "on_each_pair's_order": {"agree": 5, "disagree": 0, "too_close_to_tell": 1}, "mean_difference": -0.203, "mean_absolute_difference_as_percent_of_the_mean_size": 23.2, "mean_absolute_difference_in_changes_between_members_as_percent_of_their_mean_size": 11.5}}}]}